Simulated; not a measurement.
{"formula": "Ni15Zn4Ga", "space_group": "P4/mmm", "property": "Bader charges", "method": {"name": "r²SCAN, with Bader's analysis of the density", "program": "our DFT code", "known_error": "In our tests on over 100 crystals, our DFT code's and VASP's mean charges of an element differed by 0.01 e in the median, and by about 0.3 e at most, in perchlorates, where our DFT code's match a calculation with all the electrons."}, "notes": ["A Bader charge is not an oxidation state: in a salt it's usually smaller, and in an alloy it also counts how the atoms share the space.", "Our own script averages the atoms' charges, and gives any maximum of the density on a bond between two like atoms of a non-metal or metalloid to those atoms.", "Electrons between the atoms, as in an electride, count as an atom's unless the density has a maximum there.", "The remaining notes are on the crystal's structure and ground state.", "r²SCAN can give a metal moments that are too large, or that the real one lacks, and can choose the wrong order."], "structure": {"cell": {"a": 3.536, "c": 17.647}, "sites": [["Ni", "1a", 0, 0, 0], ["Ni", "2e", 0, 0.5, 0.5], ["Ni", "2g", 0, 0, 0.2001], ["Ni", "2g", 0, 0, 0.4001], ["Ni", "4i", 0, 0.5, 0.1], ["Ni", "4i", 0, 0.5, 0.3002], ["Zn", "2h", 0.5, 0.5, 0.2004], ["Zn", "2h", 0.5, 0.5, 0.4001], ["Ga", "1c", 0.5, 0.5, 0]], "relaxed_in": "r²SCAN", "starting_structure": "a calculated one from the Alexandria database"}, "values": {"mean_charges_e": {"Ni": -0.12, "Zn": 0.32, "Ga": 0.46}, "mean_basin_volumes_Å3": {"Ni": 11.2, "Zn": 10.4, "Ga": 10.9}}, "ground_state": {"method": "r²SCAN", "program": "our DFT code", "energy_above_hull_meV_per_atom": 18, "magnetic_order": "ferromagnetic"}, "run_times": {"this_property": ["Our DFT code, r²SCAN single point with Bader charges (20 atoms, 1,014 k-points, spin-polarised): 90 s on 16 vCPUs (AMD EPYC)."]}}